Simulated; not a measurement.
{"formula": "Lu2Ge2O7", "space_group": "P4_12_12", "property": "phonon spectrum", "method": {"name": "harmonic phonons by finite displacements in r²SCAN", "program": "The DFT code for the forces and phonopy 4.13 for the interpolation, with our own scripts for the force constants and sums", "known_error": "In our tests of r²SCAN on insulators without moments, the highest optical frequency at Γ, without any longitudinal shift, was typically 1.3% from the measured one (91 crystals) and the entropy at 298 K 1.2% (62), with nine in ten within about 6 and 4%, but one soft polar mode was 30% too low."}, "notes": ["The force constants are from frozen waves at 6 distinct wavevectors, on a superlattice that is at least 13 Å across.", "The LO–TO splitting is from Born charges and ε∞ found by perturbation theory with r²SCAN.", "The optical frequencies at Γ are without the shift of the longitudinal modes.", "The sums over the modes are given whether or not the crystal survives to each temperature, and leave out anharmonicity and thermal expansion.", "An instability between the calculated wavevectors could be missed, as could a weak one to a uniform strain.", "The Debye temperature is that of a Debye spectrum with the same mean frequency, and can lie far from the usual one, which rests on the sound waves.", "The dispersion's lines are in the reciprocal axes of the conventional cell, and run from Γ up to the wave that doubles the primitive cell. A point with * is interpolated, which is least sure for the lowest branches, and can make a real mode imaginary. At ζ = 0 the longitudinal modes have their shift for that direction. Only the lowest and the highest modes are listed, and … stands for the rest.", "The remaining notes are on the crystal's structure and ground state.", "A real form can lie above another if it is made at high pressure or temperature. DFT can also misrank two forms, as r²SCAN puts rutile above anatase, and hcp Co above bcc.", "The gap in r²SCAN is typically 20 to 30% too narrow, by our tests."], "values": {"has_imaginary_modes": false, "highest_frequency_cm-1": 912, "optical_frequencies_at_gamma_cm-1": [59, 60, 67, 67, 80, 80, 93, 96, 96, 101, 103, 103, 110, 110, 115, 116, 116, 116, 133, 133, 133, 141, 141, 144, 148, 148, 153, 156, 163, 167, 169, 169, 170, 179, 187, 187, 189, 198, 201, 203, 206, 206, 220, 225, 231, 232, 232, 233, 242, 247, 247, 253, 253, 255, 260, 261, 268, 268, 276, 276, 280, 280, 288, 293, 297, 312, 316, 316, 333, 349, 349, 353, 360, 371, 382, 383, 388, 395, 395, 406, 406, 427, 429, 429, 441, 443, 451, 456, 459, 459, 466, 483, 483, 486, 486, 489, 512, 526, 535, 535, 540, 674, 683, 684, 684, 708, 709, 712, 712, 750, 767, 775, 775, 787, 796, 800, 800, 811, 811, 825, 831, 835, 846, 850, 850, 882, 889, 902, 902], "highest_longitudinal_frequency_at_gamma_cm-1": 912, "frequencies_at_zone_boundary_cm-1": {"Z": [35, 35, 35, 35, 78, 78, 80, 80, 83, 83, 92, 92, 93, 93, 105, 105, 107, 107, 119, 119, 123, 123, 130, 130, 139, 139, 145, 145, 153, 153, 165, 165, 166, 166, 174, 174, 182, 182, 188, 188, 201, 201, 211, 211, 222, 222, 231, 231, 235, 235, 243, 243, 244, 244, 253, 253, 257, 257, 257, 257, 269, 269, 282, 282, 290, 290, 292, 292, 313, 313, 326, 326, 351, 351, 356, 356, 379, 379, 393, 393, 399, 399, 412, 412, 429, 429, 437, 437, 453, 453, 458, 458, 460, 460, 478, 478, 507, 507, 511, 511, 532, 532, 537, 537, 677, 677, 685, 685, 706, 706, 725, 725, 758, 758, 783, 783, 796, 796, 800, 800, 818, 818, 822, 822, 843, 843, 850, 850, 893, 893, 909, 909], "X": [60, 60, 61, 61, 75, 75, 84, 84, 100, 100, 102, 102, 106, 106, 111, 111, 116, 116, 126, 126, 135, 135, 138, 138, 141, 141, 152, 152, 157, 157, 161, 161, 163, 163, 167, 167, 179, 179, 194, 194, 198, 198, 202, 202, 212, 212, 217, 217, 227, 227, 238, 238, 247, 247, 251, 251, 252, 252, 265, 265, 274, 274, 278, 278, 293, 293, 310, 310, 325, 325, 335, 335, 338, 338, 349, 349, 379, 379, 382, 382, 400, 400, 413, 413, 428, 428, 435, 435, 439, 439, 457, 457, 466, 466, 476, 476, 478, 478, 502, 502, 541, 541, 547, 547, 680, 680, 706, 706, 712, 712, 734, 734, 764, 764, 775, 775, 793, 793, 806, 806, 811, 811, 826, 826, 836, 836, 870, 870, 887, 887, 898, 898], "R": [60, 60, 75, 75, 83, 83, 84, 84, 88, 88, 95, 95, 105, 105, 113, 113, 121, 121, 127, 127, 130, 130, 137, 137, 145, 145, 147, 147, 153, 153, 160, 160, 161, 161, 172, 172, 179, 179, 195, 195, 195, 195, 212, 212, 214, 214, 218, 218, 234, 234, 235, 235, 244, 244, 246, 246, 256, 256, 258, 258, 272, 272, 278, 278, 300, 300, 308, 308, 328, 328, 329, 329, 338, 338, 350, 350, 380, 380, 387, 387, 404, 404, 404, 404, 432, 432, 434, 434, 447, 447, 448, 448, 466, 466, 476, 476, 484, 484, 499, 499, 542, 542, 546, 546, 680, 680, 706, 706, 713, 713, 735, 735, 764, 764, 770, 770, 798, 798, 806, 806, 812, 812, 822, 822, 840, 840, 864, 864, 891, 891, 898, 898], "M": [72, 72, 76, 76, 96, 96, 102, 102, 104, 104, 107, 107, 110, 110, 120, 120, 127, 127, 130, 130, 134, 134, 137, 137, 141, 141, 146, 146, 157, 157, 160, 160, 166, 166, 179, 179, 182, 182, 190, 190, 197, 197, 205, 205, 208, 208, 223, 223, 224, 224, 232, 232, 235, 235, 256, 256, 261, 261, 268, 268, 276, 276, 282, 282, 290, 290, 313, 313, 322, 322, 324, 324, 341, 341, 352, 352, 383, 383, 392, 392, 395, 395, 406, 406, 426, 426, 435, 435, 446, 446, 449, 449, 455, 455, 460, 460, 484, 484, 511, 511, 535, 535, 555, 555, 697, 697, 698, 698, 720, 720, 739, 739, 759, 759, 772, 772, 803, 803, 805, 805, 821, 821, 822, 822, 839, 839, 858, 858, 887, 887, 895, 895], "A": [85, 85, 85, 85, 91, 91, 91, 91, 104, 104, 104, 104, 115, 115, 115, 115, 129, 129, 129, 129, 134, 134, 134, 134, 144, 144, 144, 144, 159, 159, 159, 159, 168, 168, 168, 168, 188, 188, 188, 188, 203, 203, 203, 203, 220, 220, 220, 220, 225, 225, 225, 225, 243, 243, 243, 243, 261, 261, 261, 261, 281, 281, 281, 281, 301, 301, 301, 301, 327, 327, 327, 327, 344, 344, 344, 344, 389, 389, 389, 389, 400, 400, 400, 400, 430, 430, 430, 430, 451, 451, 451, 451, 455, 455, 455, 455, 494, 494, 494, 494, 548, 548, 548, 548, 698, 698, 698, 698, 729, 729, 729, 729, 764, 764, 764, 764, 807, 807, 807, 807, 819, 819, 819, 819, 850, 850, 850, 850, 891, 891, 891, 891]}, "dispersion_cm-1": {"(ζ, 0, 0)": {"ζ = 0": [0, 0, 0, 59, 60, 67, 67, 80, 81, 93, 96, 96, 101, 103, 103, 110, 110, 115, 116, 116, "…", 882, 882, 889, 902, 903], "ζ = 1/4*": [31, 35, 66, 68, 73, 74, 75, 84, 87, 93, 98, 100, 102, 103, 105, "…", 878, 884, 888, 900, 900], "ζ = 1/2": [60, 60, 61, 61, 75, 75, 84, 84, 100, 100, 102, 102, 106, 106, 111, 111, 116, 116, 126, 126, 135, 135, 138, 138, 141, 141, 152, 152, 157, 157, "…", 826, 826, 836, 836, 870, 870, 887, 887, 898, 898]}, "(ζ, ζ, 0)": {"ζ = 0": [0, 0, 0, 59, 60, 67, 67, 80, 81, 93, 96, 96, 101, 103, 103, 110, 110, 115, 116, 116, "…", 882, 882, 889, 902, 903], "ζ = 1/4*": [42, 59, 73, 75, 82, 86, 88, 90, 96, 96, 99, 100, 104, 105, 107, 110, "…", 873, 885, 888, 898, 899], "ζ = 1/2": [72, 72, 76, 76, 96, 96, 102, 102, 104, 104, 107, 107, 111, 111, 120, 120, 127, 127, 130, 130, 134, 134, 137, 137, 141, 141, 146, 146, 157, 157, "…", 822, 822, 839, 839, 858, 858, 887, 887, 895, 895]}, "(0, 0, ζ)": {"ζ = 0": [0, 0, 0, 59, 60, 67, 67, 80, 80, 93, 96, 96, 101, 103, 103, 110, 110, 115, 116, 116, 117, "…", 846, 850, 850, 889, 902, 902, 912], "ζ = 1/4*": [18, 18, 43, 50, 50, 74, 74, 80, 81, 92, 94, 94, 99, 104, 105, "…", 851, 890, 897, 906, 911], "ζ = 1/2": [35, 35, 35, 35, 78, 78, 80, 80, 83, 83, 92, 92, 93, 93, 105, 105, 107, 107, 119, 119, 123, 123, 130, 130, 139, 139, 145, 145, 153, 153, "…", 822, 822, 843, 843, 850, 850, 893, 893, 909, 909]}}, "density_of_states": {"bin_width_cm-1": 50, "percent_of_modes": [1, 8, 13, 10, 10, 9, 6, 5, 7, 7, 4, 0, 0, 2, 4, 4, 6, 4, 0]}, "mean_frequency_cm-1": 376, "mean_frequency_by_element_cm-1": {"Lu": 137, "Ge": 305, "O": 464}, "debye_temperature_of_the_mean_frequency_K": 721, "widest_gap_cm-1": 119, "branch_groups": [{"branches": 76, "range_cm-1": [0, 364], "kinetic_energy_percent": {"O": 45, "Lu": 31, "Ge": 24}}, {"branches": 28, "range_cm-1": [371, 555], "kinetic_energy_percent": {"O": 88, "Ge": 11}}, {"branches": 8, "range_cm-1": [674, 743], "kinetic_energy_percent": {"O": 88, "Ge": 12}}, {"branches": 20, "range_cm-1": [750, 912], "kinetic_energy_percent": {"O": 90}}], "zero_point_energy_meV_per_atom": 69.8, "vibrational_free_energy_meV_per_atom": {"50 K": 70, "100 K": 68, "200 K": 58, "298 K": 41, "600 K": -47, "1000 K": -218}, "vibrational_entropy_J_per_K_mol_atoms": {"50 K": 1.4, "100 K": 5.3, "200 K": 13.4, "298 K": 20.2, "600 K": 34.8, "1000 K": 46.9}, "isochoric_heat_capacity_J_per_K_mol_atoms": {"50 K": 3.3, "100 K": 8.4, "200 K": 15.0, "298 K": 18.6, "600 K": 22.8, "1000 K": 24.1}, "isochoric_specific_heat_at_298_K_J_per_g_K": 0.337, "mean_on_site_force_constant_N_per_m": {"Lu": 247, "Ge": 582, "O": 259}, "rms_displacement_along_one_axis_at_298_K_Å": {"Lu": 0.064, "Ge": 0.063, "O": 0.087}, "rms_displacement_along_one_axis_at_0_K_Å": {"Lu": 0.029, "Ge": 0.034, "O": 0.057}, "rms_displacement_by_axis_at_298_K_Å": {"Lu": {"c": 0.064, "perpendicular to c": 0.064}, "Ge": {"c": 0.068, "perpendicular to c": 0.06}, "O": {"c": 0.086, "perpendicular to c": 0.088}}}, "measured": ["Measured: heat capacity 220 J/(mol K) (polycrystal, 298 K, DSC at 350-1000 K)."], "structure": {"cell": {"a": 6.726, "c": 12.235}, "sites": [["Lu", "8b", 0.1271, 0.3559, 0.1143], ["Ge", "8b", 0.101, 0.1496, 0.6322], ["O", "4a", 0.8045, 0.8045, 0], ["O", "8b", 0.0362, 0.0783, 0.871], ["O", "8b", 0.0646, 0.6624, 0.1793], ["O", "8b", 0.1429, 0.3216, 0.2938]], "relaxed_in": "r²SCAN", "starting_structure": "a calculated one from the Materials Project"}, "ground_state": {"method": "r²SCAN", "program": "dft", "energy_above_hull_meV_per_atom": 18, "magnetic_order": "none"}, "notes_on_the_results": {"notes": ["The zone's boundary is listed only where a wave doubles the cell. The softest mode there has 60% of its kinetic energy on Lu, 23% on Ge and 17% on O, and moves the atoms mostly perpendicular to c.", "The remaining notes are on the crystal's structure and ground state.", "The crystal lies 18 meV per atom above another structure of this formula, one built by analogy with a form of Ho₂Ge₂O₇, in space group Fd-3m."]}, "run_times": {"this_property": ["r²SCAN single point (44 atoms, 32 k-points): 79 s on 4 vCPUs (AMD EPYC).", "r²SCAN single point, 152 runs: from 26 s (44 atoms, 32 k-points) to 1.8 min (88 atoms, 16 k-points) on 16 vCPUs (AMD EPYC), summing to 2.5 h.", "r²SCAN DFPT permittivity and Born charges with their ground state (44 atoms, 16 k-points, further k-points of its own for the field's response): 62 s on 16 vCPUs (AMD EPYC).", "phonopy, phonon spectrum and thermal properties from given force constants (44 atoms): 7 s on 4 vCPUs (AMD EPYC).", "phonopy, phonon density of states from given force constants (44 atoms): 3 s on 4 vCPUs (AMD EPYC).", "phonopy, phonon dispersion from given force constants (44 atoms): 3 s on 4 vCPUs (AMD EPYC).", "Together these used 40 vCPU-hours."]}}